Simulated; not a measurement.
{"formula": "Ca3Ag8", "space_group": "C2/m", "property": "electric field gradients and quadrupole couplings", "method": {"name": "r²SCAN", "program": "dft", "known_error": "In our tests on 74 crystals, 83 quadrupole couplings of various elements lay typically 10% from the measured ones, and within 25% four times in five, though small ones can be far off."}, "notes": ["The gradients are for atoms at rest. Vzz is the tensor's principal value of largest size. A coupling is the size of eQVzz/h, for the isotope's tabulated quadrupole moment Q (Stone, IAEA, INDC(NDS)-0833, 2021). A site's number counts its element's sites in the structure's order."], "caution": "Some of these results are doubtful; see the notes after them.", "values": {"sites": {"Ca1": {"Vzz_1e21_V_per_m2": -1.0, "asymmetry": 0.01, "Vzz_axis": "towards a neighbouring Ag", "isotope": "43Ca", "quadrupole_coupling_size_MHz": 0.986, "highest_NQR_line_MHz": 0.211}, "Ca2": {"Vzz_1e21_V_per_m2": -0.47, "asymmetry": 0.07, "Vzz_axis": "towards a neighbouring Ag", "isotope": "43Ca", "quadrupole_coupling_size_MHz": 0.462, "highest_NQR_line_MHz": 0.099}, "Ag1": {"Vzz_1e21_V_per_m2": 3.47, "asymmetry": 0.03}, "Ag2": {"Vzz_1e21_V_per_m2": 2.99, "asymmetry": 0.02}, "Ag3": {"Vzz_1e21_V_per_m2": 6.67, "asymmetry": 0.02}, "Ag4": {"Vzz_1e21_V_per_m2": 7.09, "asymmetry": 0.0}}}, "structure": {"cell": {"a": 8.186, "b": 4.699, "c": 12.958, "beta": 102.32}, "sites": [["Ca", "2a", 0, 0, 0], ["Ca", "4i", 0.4504, 0, 0.3559], ["Ag", "4i", 0.0778, 0, 0.2369], ["Ag", "4i", 0.1594, 0, 0.4794], ["Ag", "4i", 0.2797, 0, 0.8361], ["Ag", "4i", 0.3725, 0, 0.1187]], "relaxed_in": "r²SCAN", "starting_structure": "a calculated one from the Alexandria database"}, "ground_state": {"method": "r²SCAN", "program": "dft", "energy_above_hull_meV_per_atom": 52, "magnetic_order": "none"}, "notes_on_the_results": {"notes": ["At Ca1, a coarser mesh of k-points changes the gradient by 9%.", "At Ca2, a coarser mesh of k-points changes the gradient by 6%.", "At Ag1, Ag2, Ag3 and Ag4, a coarser mesh of k-points may change the gradient by up to a quarter, or by 0.04 × 10²¹ V/m² where it is small.", "The remaining notes are on the crystal's structure and ground state.", "The crystal's structure is within 0.1 Å of space group R-3m.", "Another structure of this formula, one from the Materials Project in space group Im-3m, lies 14 meV per atom below the crystal."]}, "run_times": {"this_property": ["r²SCAN single point with electric field gradients, 2 runs (11 atoms): 19 s (405 k-points) and 30 s (864 k-points) on 16 vCPUs (Intel Xeon)."]}}